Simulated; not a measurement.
{"formula": "Eu3Sc2O7", "space_group": "Cmc2_1", "property": "band gap", "method": {"name": "HSE06, without phonons or spin–orbit coupling", "program": "dft", "known_error": "In our tests HSE06 left no gap in two magnets that are measured to have one of about 1 eV or more."}, "notes": ["The calculation keeps the crystal's symmetry, so it could miss a gap that needs orbitals or charges to order, or atoms to pair.", "The remaining notes are on the crystal's structure and ground state.", "r²SCAN can make the volume of a compound of divalent Eu 5% too small. It also binds trivalent Eu too weakly, by about 0.6 eV for each Eu atom beyond its usual error, in our test against measurement.", "r²SCAN can choose the wrong magnetic order in a metal."], "caution": "The crystal's structure or ground state is in some doubt; see the notes after the results.", "structure": {"cell": {"a": 19.99, "b": 5.652, "c": 5.785}, "sites": [["Eu", "4a", 0, 0.2371, 0], ["Eu", "8b", 0.1878, 0.2398, 0.103], ["Sc", "8b", 0.0985, 0.2566, 0.5523], ["O", "4a", 0, 0.3564, 0.5903], ["O", "8b", 0.0808, 0.0509, 0.2479], ["O", "8b", 0.1215, 0.4513, 0.8477], ["O", "8b", 0.204, 0.1562, 0.51]], "relaxed_in": "r²SCAN", "starting_structure": "a guess, made by putting other elements into another crystal's structure, and relaxing or resizing it with learned potentials"}, "values": {"band_gap_eV": 0.0}, "ground_state": {"method": "r²SCAN", "program": "dft", "energy_above_hull_meV_per_atom": 0, "band_gap_eV": 0.0, "magnetic_order": "ferrimagnetic", "kind_of_order_is_decided_in_this_method": false}, "notes_on_the_results": {"notes": ["It isn't counted as a half-metal in HSE06: the minority spin has a gap of 2.92 eV, but the Fermi level lies at or beyond its upper edge.", "The remaining notes are on the crystal's structure and ground state.", "Its Eu has a moment of about 6 μB, which marks it as trivalent, or nearly so. The real trivalent ion has no moment in its ground state, since its orbital moment, which is left out here, cancels its spin. r²SCAN also puts its one empty majority-spin 4f level at or just above the Fermi level, which closes any real gap or makes it far too narrow.", "The magnetic order is undecided, since the lowest states are too close to rank with confidence.", "The ground state's Fermi level lies less than 0.1 eV above a gap of about 0.4 eV, with 2 electrons between them for every 24 atoms. r²SCAN puts europium's filled 4f states too high, which often closes a gap, and then makes its magnetic order unreliable. In that functional the crystal's electrons nearly fill whole bands, so the real one may well be a semiconductor."]}, "run_times": {"this_property": ["HSE06 single point with band energies (24 atoms, 60 k-points, bands at 5 k-points, spin-polarised): 6.6 min on 16 vCPUs (Intel Xeon).", "HSE06 single point with band energies (24 atoms, 60 k-points, bands at 5 k-points, spin-polarised): 3.6 min on 32 vCPUs (Intel Xeon).", "PBEsol+U single point, 2 runs (24 atoms, 15 k-points, spin-polarised): 36 to 43 s each on 4 vCPUs (Intel Xeon).", "PBEsol+U search for the lowest filling of the orbitals (24 atoms, 15 k-points, spin-polarised, light settings): 22 min on 4 vCPUs (Intel Xeon).", "Together these used 5.2 vCPU-hours."]}}